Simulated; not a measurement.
{"formula": "C10H9ClCuN2O5", "space_group": "C2/m", "property": "refractive index and optical absorption", "method": {"name": "r²SCAN+rVV10 by independent particles, moved to HSE06's gap, without excitons, local fields, phonons or spin–orbit coupling", "program": "dft", "known_error": "We have no test on magnets, and in our tests on 54 other crystals with direct gaps over 1.2 eV, it missed the refractive index measured below the gap by 3% on average."}, "notes": ["In a magnet one shift for all transitions is crude, and those within an ion's own shell, which colour many such crystals, are missing. Local fields, which are strong in a molecule or a molecular ion, would lower the index most along its bonds, and can halve the birefringence, though they hardly changed a carbonate's.", "The onsets share the error of HSE06's gap. In our tests on nine magnetic oxides of copper, HSE06's gap was always wider than the measured one, by 1.4 eV on average.", "Coordinates of k are in the reciprocal axes of the conventional cell.", "The remaining notes are on the crystal's structure and ground state.", "Without a U, the gap in r²SCAN+rVV10 of a compound with moments on an open d shell can be several times too narrow.", "r²SCAN+rVV10 can choose the wrong magnetic order, or give one to a crystal that really has none."], "caution": "Some of these results are doubtful; see the notes after them.", "structure": {"cell": {"a": 13.091, "b": 15.074, "c": 6.113, "beta": 112.77}, "sites": [["N", "8j", 0.0543, 0.1938, 0.2279], ["H", "4i", 0.1197, 0, 0.3333], ["H", "8j", 0.0544, 0.4158, 0.1791], ["H", "8j", 0.1214, 0.1195, 0.5333], ["H", "8j", 0.161, 0.4016, 0.614], ["H", "8j", 0.1936, 0.2501, 0.7956], ["Cu", "4g", 0, 0.095, 0], ["C", "8j", 0.033, 0.2752, 0.1281], ["C", "8j", 0.071, 0.3514, 0.2626], ["C", "8j", 0.1094, 0.1861, 0.4618], ["C", "8j", 0.1305, 0.3433, 0.5052], ["C", "8j", 0.1488, 0.2595, 0.6068], ["O", "4i", 0.0426, 0, 0.2278], ["O", "4i", 0.2455, 0, 0.6841], ["O", "4i", 0.3688, 0, 0.0871], ["O", "8j", 0.1997, 0.0789, 0.9698], ["Cl", "4i", 0.253, 0, 0.9275]], "relaxed_in": "r²SCAN+rVV10", "starting_structure": "a measured one from the Crystallography Open Database"}, "values": {"refractive_index_at_long_wavelengths": 1.77, "electronic_permittivity": 3.13, "refractive_index_at_589_nm": 1.81, "refractive_index_at_589_nm_by_polarisation": {"at 9° from a": 1.55, "along b": 1.86, "nearly perpendicular to the ab plane": 1.99}, "birefringence_at_long_wavelengths": 0.391, "birefringence_at_589_nm": 0.445, "abbe_number": 25, "onset_of_direct_absorption_at_1_per_μm_eV": 4.36, "onset_above_band_gap_eV": 0.92, "onset_of_direct_absorption_at_10_per_μm_eV": 4.77, "direct_absorption_at_589_nm_per_μm": 0, "efficiency_of_an_ideal_solar_cell_0.5_μm_thick_by_direct_absorption_percent": 0.1}, "ground_state": {"method": "r²SCAN+rVV10", "program": "dft", "energy_above_hull_meV_per_atom": 511, "magnetic_order": "ferromagnetic", "kind_of_order_is_decided_in_this_method": false}, "notes_on_the_results": {"notes": ["Every transition is moved up by 1.55 eV, which makes the least direct gap 3.45 eV, as in HSE06. That is also its band gap, to within 0.02 eV.", "The transition across r²SCAN+rVV10's least direct gap, at the zone-boundary point k = (1, 0, −0.5), is forbidden or nearly so: its Kane energy 2|p|²/m is under 0.01 eV. The first transition at that point whose mean Kane energy is 1 eV or more lies 1.51 eV higher.", "Direct absorption that is under 1 per μm, but can still matter in a thick piece, begins at the least direct gap of 3.45 eV.", "Some polarisation reaches 1 per μm at 3.76 eV, but from 3.88 to 4.22 eV none does, and only at 4.84 eV do they all. The first polarisation lies along b and the last at 4° from a, 90° apart. In between, the strongest absorption falls back to 0.00 per μm, at 4.14 eV.", "Up to 10 eV, the mean ε₂, smoothed by 0.1 eV, has peaks of 6.4 at 5.1 eV, 2.9 at 6.4 eV, 2.7 at 7.0 eV and 2.6 at 7.5 eV.", "A weaker band lies below the main absorption, and the onset at 1 per μm may be either's.", "The remaining notes are on the crystal's structure and ground state.", "Its volume ends 6% smaller than in the measured structure from which it began. The calculation leaves out thermal and zero-point expansion.", "The magnetic order is undecided, since the lowest states are too close to rank with confidence."]}, "run_times": {"this_property": ["HSE06 single point with band energies (56 atoms, 18 k-points, bands at 5 k-points, spin-polarised): 54 s on 16 vCPUs (AMD EPYC).", "r²SCAN+rVV10 single point with independent-particle optics (56 atoms, 90 k-points, 251 bands, k·p interpolation between the k-points, spin-polarised): 4.0 min on 16 vCPUs (Intel Xeon).", "r²SCAN+rVV10 single point with independent-particle optics (56 atoms, 90 k-points, 1 k-point for the optics, 73 empty bands, spin-polarised): 3.5 min on 16 vCPUs (Intel Xeon).", "Together these used 2.2 vCPU-hours."]}}